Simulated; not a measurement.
{"material": "amorphous Hf₆₂Ta₃₈ oxide", "nominal_atomic_percent": {"Hf": 19.44, "O": 68.65, "Ta": 11.91}, "how_its_cells_were_made": "The learned potential PET-MAD-S 1.6 cooled 6 melts of about 100 atoms (starting temperature 4400 to 4500 K) at 97 to 99 K/ps, with its pressure corrected to DFT's, to 45% of their starting temperature, and then to 300 K in a few ps. VASP, in r²SCAN+rVV10 without spin, then relaxed each glass's atoms and volume at 0 K. Springs kept the hot anions from pairing. So fast a quench leaves more disorder than a real glass has, and the composition may really crystallise or unmix.", "cell": "Number 2 of 6. One cell's values scatter about the glass's.", "atoms_in_the_cell": {"Hf": 20, "O": 70, "Ta": 12}, "structure": {"method": "A learned potential's quench, last relaxed in r²SCAN+rVV10 by our DFT code.", "cubic_cell_side_angstrom": 10.921, "positions_angstrom": {"Hf": [[9.37, 4.09, 5.09], [10.19, 2.47, 2.19], [1.48, 5.7, 5.02], [9.49, 1.28, 8.24], [4.87, 3.55, 0.32], [8.25, 1.08, 5.22], [5.92, 6.56, 10.14], [3.73, 6.09, 1.82], [0.4, 4.07, 7.67], [3.68, 3.35, 6.22], [9.41, 6.74, 7.77], [1.86, 0.16, 1.84], [1.24, 7.99, 2.77], [3.54, 9.7, 9.0], [6.78, 4.45, 7.26], [6.22, 1.38, 8.45], [1.05, 7.75, 10.52], [3.07, 2.77, 3.37], [0.65, 0.96, 5.08], [8.76, 9.38, 9.8]], "O": [[1.76, 9.25, 9.53], [3.04, 4.38, 4.56], [1.77, 10.37, 5.9], [6.87, 8.44, 10.49], [3.59, 3.96, 1.86], [8.37, 5.43, 6.38], [7.62, 5.91, 8.83], [7.68, 3.03, 5.56], [8.9, 10.34, 3.89], [0.5, 4.02, 5.52], [0.07, 6.91, 1.27], [10.83, 0.78, 1.2], [4.59, 7.85, 9.21], [6.74, 10.71, 0.92], [6.18, 2.6, 1.66], [4.07, 7.44, 4.63], [8.64, 1.05, 2.04], [2.16, 0.9, 0.02], [2.53, 7.57, 1.06], [3.26, 0.7, 8.4], [0.14, 4.16, 1.44], [5.34, 7.33, 1.15], [5.45, 4.89, 5.74], [10.06, 0.56, 6.36], [5.07, 5.47, 8.37], [5.52, 10.34, 8.18], [10.07, 7.78, 9.48], [2.28, 3.21, 7.7], [8.83, 2.87, 0.24], [8.97, 4.03, 3.0], [6.7, 0.81, 3.99], [7.36, 7.26, 4.16], [0.29, 2.29, 9.05], [1.27, 2.07, 2.84], [3.68, 0.92, 2.55], [5.32, 5.64, 3.05], [7.66, 0.81, 7.15], [7.92, 8.55, 8.06], [9.81, 3.04, 7.01], [0.19, 6.02, 7.02], [2.05, 6.41, 9.3], [6.54, 4.61, 10.67], [9.98, 4.93, 9.07], [4.57, 2.13, 4.65], [1.39, 7.78, 4.93], [4.26, 5.51, 10.89], [9.04, 9.33, 0.83], [5.34, 9.63, 2.78], [2.02, 6.12, 3.06], [5.86, 7.48, 6.54], [10.07, 8.37, 3.16], [7.91, 0.67, 9.69], [10.4, 5.85, 4.0], [2.84, 5.56, 6.67], [8.7, 5.64, 0.69], [4.17, 9.92, 0.0], [0.77, 9.4, 1.29], [2.66, 9.43, 3.36], [9.56, 7.99, 6.11], [3.27, 3.17, 10.09], [5.34, 2.82, 7.37], [4.59, 10.11, 5.44], [2.27, 2.05, 5.34], [5.71, 1.89, 10.28], [10.12, 10.52, 8.97], [3.19, 8.33, 7.21], [7.68, 3.16, 8.66], [9.89, 2.07, 4.26], [7.43, 9.66, 5.56], [0.49, 10.68, 3.48]], "Ta": [[2.19, 1.9, 9.37], [5.62, 6.44, 4.65], [2.83, 9.01, 5.31], [9.87, 10.28, 2.17], [5.59, 9.22, 0.94], [6.48, 9.12, 7.04], [8.44, 4.45, 10.12], [8.76, 8.47, 4.57], [4.99, 0.27, 3.92], [10.02, 5.51, 2.09], [3.49, 6.56, 8.13], [7.31, 1.53, 0.66]]}}, "density": {"method": "The volume that VASP's r²SCAN+rVV10 gave after the learned potential's quench.", "known_error": "It was 4% from the measured density (root mean square) in 45 oxide glasses and dense films.", "g_per_cm3": 8.75}, "thermal_conductivity": {"method": "Calculated by the harmonic theory of Allen and Feldman, in r²SCAN+rVV10 without spin, by our plane-wave PAW DFT code. That relaxed the cell's atoms again at its volume, to 0.003 eV/Å, and found its force constants by perturbation theory, at 500 eV and Γ. They were interpolated to 4×4×4 wavevectors, with the long-ranged forces of the Born charges. A mode's diffusivity sums its couplings to the others by the heat flux, and we gave that sum's delta function a Gaussian's standard deviation of 1.1 meV, which is four spacings of the lower half of the modes. The modes have Bose–Einstein statistics, and the structure is frozen at every temperature. Anharmonicity, the long free paths of sound waves, any electrons' heat and a film's interfaces are left out.", "known_error": "It usually reads low, and it failed its check on films. For about 55 bulk oxide glasses at room temperature, it gave a median 0.8 of the measured value, and 0.65 to 1.1 for eight in ten. About a quarter of those were measured as diffusivities, which we multiplied by our own heat capacities. For 19 oxide and nitride films the median was 0.8 too, but that range was 0.5 to 1.6, and it predicted the changes between one laboratory's films no better than assuming none. In–Zn and In–Ga–Zn oxides read 0.45 to 0.75, and no oxide of Hf or Zr could be checked. Other temperatures are nearly unchecked, and the cold values can be much lower still, as Si₃N₄'s was at 100 K.", "at_300_k_w_per_m_k": 0.743, "along_x_y_and_z_at_300_k_w_per_m_k": [0.733, 0.75, 0.744], "by_temperature_w_per_m_k": {"100 K": 0.364, "150 K": 0.499, "200 K": 0.604, "250 K": 0.684, "300 K": 0.743, "400 K": 0.819, "500 K": 0.862, "600 K": 0.889}}, "dielectric_response": {"method": "Perturbation theory in r²SCAN+rVV10 by our DFT code, on a shifted 2×2×2 mesh, with the ions' part from the harmonic modes at Γ. One soft mode can dominate that part in a cell.", "known_error": "These weren't themselves checked against measurements. In 356 oxide cells both constants were a median 2% above those of a method in VASP, whose static constant erred by about 25% against measured oxides. That one was 1.6 to 1.8 times too high for five of nine films with much La or Zr, and only 0.4 to 0.6 of the four highest measured constants, those of Nb₂O₅, SrTa₂O₆, LaLuO₃ and a bismuth borate.", "electronic_dielectric_constant": 4.33, "static_dielectric_constant": 20.0, "mean_born_charges_e": {"Hf": 5.11, "O": -2.44, "Ta": 5.74}}, "run_times": ["r²SCAN+rVV10 relaxation, perturbation theory with a field and Allen–Feldman sums in our DFT code (102 atoms): 801 s on 16 vCPUs (AMD EPYC)."]}